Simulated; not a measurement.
{"formula": "Cu2NiSi", "space_group": "P4/mmm", "property": "optical response and colour of a metal", "method": {"name": "r²SCAN", "program": "dft", "known_error": "In our tests on 21 metals, its reflectance near 633 nm missed the measured one by 4 percentage points in the median, but by 19 to 28 in copper, TiN and AuAl₂, and in an earlier test by 38 in VN."}, "notes": ["The spectrum is that of independent particles, without local fields or spin–orbit coupling. The free electrons' damping isn't calculated, but taken as 0.1 eV. The transitions between bands are smeared by 0.1 eV, and their lifetimes, which would smooth peaks and dips, are left out.", "A reflectance is a flat surface's at normal incidence, and the colour is that of its mirror reflection in daylight. They and ε are means over polarisations. The film is free-standing and has that mean ε, and the sunlight is AM1.5G. The sphere is far smaller than the wavelength, and a value for a range is a mean over photon energy. The dip is the lowest clear local minimum from 390 to 750 nm, and its place is only rough.", "r²SCAN puts the filled d bands of Cu too high, so any transitions from them begin too low, in a true metal by some tenths of an eV.", "The lowest plasmon is taken as the first energy at which ε₁ rises through zero with an ε₂ under 2, or under 5 if that zero is sharp. The strongest peak of energy loss can lie far higher. Over 8 eV ε₁ often grazes zero, so the plasmon can be many eV wide, and another zero could have counted. Its energy hasn't been tested against measurement."], "values": {"unscreened_plasma_energy_of_free_electrons_eV": 7.18, "least_unscreened_plasma_energy_over_polarisations_eV": 6.45, "polarisation_of_plasmon_and_onset": "across c", "lowest_plasmon_eV": 18.87, "interband_onset_eV": null, "reflectance_percent": {"450 nm": 51, "550 nm": 52, "633 nm": 58, "650 nm": 57}, "permittivity_at_633_nm": {"ε1": -5.6, "ε2": 16}, "dip_in_reflectance": {"wavelength_nm": 720, "reflectance_percent": 54}, "interband_ε2": {"0.5 eV": 34, "0.75 eV": 12, "1 eV": 5.2, "1.25 eV": 7.7, "1.5 eV": 11, "2 eV": 15, "3 eV": 9.0, "5 eV": 8.5}, "plasmonic_quality_−ε1/ε2_at_633_nm": 0.35, "colour_CIELAB": {"L*": 78, "a*": 3, "b*": 3, "C*": 4}, "sunlight_absorbed_by_an_opaque_piece_percent": 35, "daylight_through_a_10_nm_film_percent": 33, "width_of_hyperbolic_range_eV": 0.0, "absorption_of_a_small_sphere_in_water_um2_per_um3": {"400 to 700 nm": 21, "700 to 1350 nm": 7.0}, "mean_interband_ε2_from_800_to_2500_nm": 12}, "structure": {"cell": {"a": 3.478, "c": 3.689}, "sites": [["Cu", "2e", 0, 0.5, 0.5], ["Ni", "1a", 0, 0, 0], ["Si", "1c", 0.5, 0.5, 0]], "relaxed_in": "r²SCAN", "starting_structure": "a calculated one from the Alexandria database"}, "ground_state": {"method": "r²SCAN", "program": "dft", "energy_above_hull_meV_per_atom": 78, "magnetic_order": "none"}, "notes_on_the_results": {"notes": ["The free electrons' plasma energy is 7.18 eV (7.5 across c and 6.4 along c). The plasmon is given for light polarised across c, where the crystal conducts best. That polarisation's ε₁ first rises through zero at 3.21 eV, but with an ε₂ of 7.5 that is too damped to count as a plasmon. The lowest zero that is sharp, or has little loss, is the plasmon at 18.87 eV.", "Up to 8 eV, the mean ε₂ of the transitions between bands has local peaks of 16 at 1.9 eV and 9.9 at 5.9 eV. For light polarised across c, the ε₂ of the transitions between bands is already over 1 at 0.3 eV, the lowest energy that is looked at, so no onset is given. A clear window, in which it stays under 1 just above the plasmon, is looked for only where the plasmon lies under 5 eV.", "At 633 nm, by axis, ε is −9.1 + 17i across c and 1.5 + 14i along c. Depending on the polarisation, it reflects 64% across c and 45% along c, a contrast of 18 points by the unrounded values.", "The absorption of a small sphere of it in water has no strong, clear peak between 0.5 and 5 eV, but rises to 49 μm² per μm³ by 5 eV. The sphere's plasmon needs ε₁ near −3.5 and a small ε₂.", "From 1.66 eV to 2.62 eV, ε₁ is negative for one polarisation and positive for another, and that is the widest of several such stretches. But to count as hyperbolic it has to be larger in size than ε₂ in both, and no such range is 0.05 eV wide. Within that stretch it comes nearest at 2.32 eV, where ε is −5.7 + 11i across c and 6.3 + 13i along c."]}, "run_times": {"this_property": ["r²SCAN single point with independent-particle optics (4 atoms, 1,296 k-points, 648-point k-mesh for the optics, 52 bands, k·p interpolation between the k-points): 21 s on 4 vCPUs (AMD EPYC)."]}}